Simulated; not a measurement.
{"step": "IrO(cod)* → IrO* + cod*", "abbreviations": {"cod": "1,5-cyclooctadiene, C8H12"}, "face": "Ir(100)", "about": "Part of a network of reactions for the thermal atomic layer deposition of Ir on itself. The slab was cut from the crystal at rev-vdW-DF2's lattice (a = 3.859 Å), and is 7.7 Å thick, with its lowest 60% of atoms held. In rev-vdW-DF2 its surface energy is 22% above that of the lowest face that was tried, (111). In rev-vdW-DF2's tests of this slab with Cl, CO and an adatom, a finer k-mesh than the energies' moved an energy of adsorption by up to 0.009 eV (0.5%), a wider cell (where the site was the same) by 0.02 eV (0.9%), and more held layers by 0.06 eV (3.3%), where the percentages are of those energies' mean size. This face is as it was cut. A real clean Ir(100) takes on a denser, nearly hexagonal top layer, which many adsorbates undo, and which wasn't calculated.", "method": "Plane-wave PAW DFT in our DFT code. rev-vdW-DF2 made the structures and vibrations, from starts that learned potentials proposed, and r²SCAN+rVV10, optB88-vdW and RPBE are single points on those structures. optB88-vdW is close kin to rev-vdW-DF2, so their agreement shows little, and RPBE has no dispersion, so it binds large fragments too weakly. A star marks what is adsorbed. Each fragment is alone in its cell on a clean face, where a film that grows is crowded and rough. Energies are electronic, with no zero-point energy unless they say so. The slab is Ir125, with its lowest 75 atoms held, in a cell of 1.86 nm² by 27.5 Å, with a dipole correction. Its k-mesh is 2×2 shifted for structures and 3×3 shifted for energies, which are extrapolated from a Gaussian smearing of 0.2 eV. Each energy had a search for lower electronic states. rev-vdW-DF2's also tested for a magnet, and the other methods have spin only where it found one. Wavenumbers are with the slab held still, so by the reduced mass the stretch of a bond to one of its atoms is too low, by up to about half where that atom is much the lighter. Reactants and products are each at their lowest found, and apart, from runs that aren't among those timed here. Atoms count as bonded within 1.22 times the sum of their covalent radii plus 0.1 Å, and hollows of different stacking aren't told apart.", "search": "The learned potential PET-MAD began 64 scans, and refined the lowest, which it also tried at 24 other places. Another learned potential climbed from 32 copies of the lowest tops. DFT tried 2 of the lowest paths, and a lower one may exist. Moves between sites and conformers are taken to be faster than the step. One calculator jumped between all these structures, which is the likely cause of any warning on its trajectory's energy.", "known_errors": ["Against 15 barriers of small molecules on Ru, Rh, Ir and NiAl, derived from measurements (three are those of functionals that match molecular beams, one of them RPBE), the mean absolute error was 0.41 eV (46% of the mean size) in rev-vdW-DF2, 0.50 (55%) in r²SCAN+rVV10, 0.35 (39%) in optB88-vdW and 0.16 (18%) in RPBE. On average rev-vdW-DF2 put the 7 from the gas 0.56 eV (77%) too low, the 5 splittings on the surface 0.29 eV (31%) too low and the 3 recombinations 0.28 eV (22%) too high. In rev-vdW-DF2, 29 differences between them of over 0.2 eV (0.87 on average) were 58% off, and 86% had the right sign. So rev-vdW-DF2 missed our pass mark (0.2 eV and 25%, with differences under 50% off and 85% right in sign). RPBE met it. Trends between faces are barely tested. No measured case had a halogen, a precursor or a large ligand, or was on Mo or a silicide.", "In all 26 whole reactions that were checked against tabulated enthalpies (of metal halides, carbonyls and RuO₄), all four methods put the way from the gaseous precursor to the film too far uphill, by a mean 1.6 to 1.9 eV a molecule (47% to 57% of the mean size). Their spread doesn't show this error, and how it's shared among the steps is unknown.", "A random 162 steps were searched again on PET-MAD alone, about three times as hard and from another seed. In rev-vdW-DF2 its top was over 0.1 eV lower (about 14% of a typical barrier) in 24, and that much higher in 11. Only 10 of the lower ones were converged saddles that lead to the products, and those were at most 0.5 eV lower.", "As a test of the program alone, VASP made r²SCAN+rVV10 single points on the same structures for 1099 steps of smaller fragments without spin. Its barriers differed from our DFT code's by a mean 0.004 eV (0.6% of their mean size), and by at most 0.03."], "outcome": "The top is a saddle that was converged on DFT's forces, with a negative curvature along its mode. DFT relaxations from its two sides gave the structures before and after it. Those could stop at 0.05 eV/Å, so either may be a shelf and no true minimum.", "top_above_the_reactants_eV": {"r²SCAN+rVV10": 2.55, "optB88-vdW": 2.32, "RPBE": 2.53}, "reaction_energy_eV": {"rev-vdW-DF2": -0.86, "r²SCAN+rVV10": -0.86, "optB88-vdW": -0.81, "RPBE": -0.57, "range": "0.29 eV, 37% of their mean size (0.05 eV without RPBE)", "signs": "agree"}, "rates": {"about": "By transition-state theory, at kT/h over the highest in free energy of the top and the two sides, with no tunnelling, diffusion or count of equivalent paths. Where two fragments meet, a constant is per site, and is to be multiplied by both coverages. The adsorbate's atoms vibrate harmonically on a rigid slab, with imaginary modes and those under 50 cm⁻¹ raised to that, which understates the entropy of what is loosely bound.", "°C": [200, 300, 400], "forward": {"rev-vdW-DF2_zero_point_change_to_the_top_eV": -0.12, "rev-vdW-DF2_prefactor_over_the_top_at_300_°C_per_s": "4.4e+13", "log10_rate_constant_per_s": {"rev-vdW-DF2": [-11.5, -7.0, -3.8], "r²SCAN+rVV10": [-12.4, -7.8, -4.5], "optB88-vdW": [-10.0, -5.8, -2.8], "RPBE": [-12.1, -7.6, -4.3], "range": [2.4, 2.0, 1.7], "range_without_RPBE": [2.4, 2.0, 1.7]}}, "backward": {"rev-vdW-DF2_zero_point_change_to_the_top_eV": -0.03, "rev-vdW-DF2_prefactor_over_the_top_at_300_°C_per_s": "7.3e+13", "log10_rate_constant_per_s": {"rev-vdW-DF2": [-21.3, -15.1, -10.7], "r²SCAN+rVV10": [-22.2, -15.9, -11.4], "optB88-vdW": [-19.3, -13.4, -9.3], "RPBE": [-19.0, -13.2, -9.1], "range": [3.2, 2.7, 2.3], "range_without_RPBE": [2.9, 2.5, 2.1]}}}, "in_rev-vdW-DF2": {"apart": {"IrO(cod)*": "Ir to 4 Ir; O to 2 Ir", "IrO*": "Ir to 4 Ir", "cod*": "C to 1 Ir (×4)"}, "along_the_path": {"before": {"eV_against_the_top_on_the_structures_mesh": -2.46, "parting_Ir1–C12_Å": 2.18, "bonded": "Ir to 4 Ir; O to 2 Ir"}, "top": {"eV_against_the_top_on_the_structures_mesh": 0.0, "parting_Ir1–C12_Å": 3.08, "bonded": "Ir to 4 Ir; C to 1 Ir; O to 2 Ir"}, "after": {"eV_against_the_top_on_the_structures_mesh": -2.4, "parting_Ir1–C12_Å": 5.01, "bonded": "Ir to 4 Ir; C to 1 Ir (×5); H to 2 Ir; O to 2 Ir"}}, "at_the_top": {"bonds_to_the_slab_Å": {"Ir1–Ir(s)": [2.5, 2.62, 2.64], "C2–Ir(s)": [2.43], "O22–Ir(s)": [2.05, 2.07]}, "own_bonds_Å": {"C2–H3": 1.15, "C2–C4": 1.36, "C4–C6": 1.5, "C6–C9": 1.55, "C9–C12": 1.51, "C12–C14": 1.34, "C14–C16": 1.5, "C2–C19": 1.51, "C16–C19": 1.55, "Ir1–O22": 2.0}, "bader_charge_e": -0.42, "bader_charges_e": {"Ir1": 0.19, "C2": -0.13, "C4": -0.01, "C6": 0.05, "C9": 0.04, "C12": -0.07, "C14": -0.03, "C16": 0.05, "C19": 0.04, "O22": -0.78}, "work_function_eV": {"clean": 5.81, "with_it": 4.88}, "d_band_centre_of_the_bonded_atoms_when_clean_eV": -2.03, "largest_move_of_a_slab_atom_Å": 0.2, "wavenumbers_cm-1": "66i 46 52 60 78 102 112 119 141 166 204 245 256 305 320 354 381 455 474 502 615 654 703 751 771 822 825 845 877 927 960 965 983 1002 1052 1064 1099 1159 1169 1189 1219 1238 1281 1290 1308 1329 1345 1371 1394 1405 1433 1466 1562 1622 2430 2816 2875 2907 2910 2943 2954 2959 2983 2999 3014 3028"}}, "notes": ["Whatever has over nine atoms other than H is in a wider cell than the rest. Each energy is taken against its own cell's clean slab.", "Past the top further bonds part, to give IrO* + cyclo[CH2CH2CHCHCH2CHCHCH]* + H*, so the path doesn't end at the equation's products, and any backward rate follows only from detailed balance."], "run_times": ["a search for a fragment's poses with the learned potential PET-MAD (147 atoms): 1,083 s on 16 vCPUs (Intel Xeon).", "a search for a step's saddles with the learned potential PET-MAD (147 atoms): 10,767 s on 16 vCPUs (AMD EPYC).", "rev-vdW-DF2 search for a saddle and its ends in our DFT code, with the learned potential PET-MAD choosing the steps (147 atoms): 10,414 s on 16 vCPUs (Intel Xeon).", "rev-vdW-DF2 relaxation of a slab in our DFT code (125 atoms): 186 s on 16 vCPUs (Intel Xeon).", "a run of our DFT code that needed more memory, 2 runs (125 to 147 atoms): 365 to 949 s each on 16 vCPUs (Intel Xeon).", "rev-vdW-DF2 single point on a slab in our DFT code, with a search for lower electronic states, 2 runs (125 to 147 atoms): 706 to 1,316 s each on 32 vCPUs (AMD EPYC, Intel Xeon).", "r²SCAN+rVV10 single point on a slab in our DFT code, with a search for lower electronic states, 2 runs (125 to 147 atoms): 524 to 588 s each on 16 vCPUs (AMD EPYC).", "optB88-vdW single point on a slab in our DFT code, with a search for lower electronic states, 2 runs (125 to 147 atoms): 178 to 812 s each on 16 vCPUs (AMD EPYC, Intel Xeon).", "RPBE single point on a slab in our DFT code, with a search for lower electronic states, 2 runs (125 to 147 atoms): 165 to 211 s each on 16 vCPUs (AMD EPYC).", "rev-vdW-DF2 single point on a slab in our DFT code, with a search for lower electronic states (125 atoms): 92 s on 16 vCPUs (AMD EPYC).", "searches for saddles and their ends with a learned potential, and not DFT (147 atoms): 46 s on one shared H100.", "rev-vdW-DF2 force constants of an adsorbate by finite differences in our DFT code, 4 runs (147 atoms): 1,368 to 2,017 s each on 16 vCPUs (AMD EPYC)."]}